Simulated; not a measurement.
{"formula": "Zr4RuRh3", "space_group": "P4/mmm", "property": "electric field gradients and quadrupole couplings", "method": {"name": "r²SCAN", "program": "dft", "known_error": "In our tests on 74 crystals, 83 quadrupole couplings of various elements lay typically 10% from the measured ones, and within 25% four times in five, though small ones can be far off."}, "notes": ["The gradients are for atoms at rest. Vzz is the tensor's principal value of largest size. A coupling is the size of eQVzz/h, for the isotope's tabulated quadrupole moment Q (Stone, IAEA, INDC(NDS)-0833, 2021). A site's number counts its element's sites in the structure's order."], "caution": "Some of these results are doubtful; see the notes after them.", "structure": {"cell": {"a": 3.274, "c": 13.103}, "sites": [["Zr", "2g", 0, 0, 0.1242], ["Zr", "2g", 0, 0, 0.375], ["Ru", "1c", 0.5, 0.5, 0], ["Rh", "1d", 0.5, 0.5, 0.5], ["Rh", "2h", 0.5, 0.5, 0.2489]], "relaxed_in": "r²SCAN", "starting_structure": "a guess, made by putting other elements into a known structure and scaling its cell"}, "values": {"sites": {"Zr1": {"Vzz_1e21_V_per_m2": null}, "Zr2": {"Vzz_1e21_V_per_m2": null}, "Ru": {"Vzz_1e21_V_per_m2": 1.06, "asymmetry": 0.0, "Vzz_axis": "along c", "isotope": "101Ru", "quadrupole_coupling_size_MHz": 11.8, "highest_NQR_line_MHz": 3.55}, "Rh1": {"Vzz_1e21_V_per_m2": null}, "Rh2": {"Vzz_1e21_V_per_m2": -0.71, "asymmetry": 0.0}}}, "ground_state": {"method": "r²SCAN", "program": "dft", "energy_above_hull_meV_per_atom": 59, "magnetic_order": "none"}, "notes_on_the_results": {"notes": ["In 10²¹ V/m², Vzz comes out as +0.03 (asymmetry 0.00) at Zr1, +0.32 (asymmetry 0.00) at Zr2 and +0.19 (asymmetry 0.00) at Rh1. That isn't given as a value, since it changes much with the k-points.", "By Löwdin's projections, Ru's d orbitals hold 7.44 electrons, and dxy + dx²−y² − (dxz + dyz)/2 − dz² is −0.04, with z along the axis of Vzz. These counts move charge from anions to cations, so they compare only between sites with like neighbours, and to about 0.03 electron. A positive imbalance makes Vzz more positive, but uneven p orbitals, which aren't counted, often outweigh it.", "At Rh2, a coarser mesh of k-points may change the gradient by up to a quarter, or by 0.04 × 10²¹ V/m² where it is small."]}, "run_times": {"this_property": ["r²SCAN single point with electric field gradients (8 atoms, 2,888 k-points): 16 s on 16 vCPUs (AMD EPYC).", "r²SCAN single point with electric field gradients (8 atoms, 1,350 k-points): 28 s on 4 vCPUs (AMD EPYC).", "r²SCAN single point (8 atoms, 676 k-points): 19 s on 4 vCPUs (AMD EPYC).", "Together these used 7.4 vCPU-minutes."]}}